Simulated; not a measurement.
{"formula": "SrIn", "space_group": "Fdd2", "property": "plasma frequency and Fermi velocity", "method": {"name": "r²SCAN", "program": "The DFT code and BoltzTraP2 26.3.1", "known_error": "In our tests on 28 metals, its plasma frequencies missed the measured ones by 13% in the median and were mostly too high, most of all in the magnets Fe and FeSn, at 1.7 and 2.6 times the measured."}, "notes": ["BoltzTraP2 interpolated the bands from 1268 irreducible k-points. The sums over the Fermi surface are at 300 K, without spin–orbit coupling. The plasma frequency is Drude's, unscreened. All electrons are taken to have one mean free path λ, which isn't calculated. Correlations that make electrons heavier are left out."], "caution": "Some of these results are doubtful; see the notes after them.", "values": {"plasma_frequency_eV": 0.91, "rms_fermi_velocity_1e5_m_per_s": 2.51, "resistivity_times_mean_free_path_1e-16_ohm_m2": 161, "lowest_plasma_frequency_eV": 0.68, "highest_plasma_frequency_eV": 1.13, "resistivity_times_mean_free_path_along_best_axis_1e-16_ohm_m2": 107, "resistivity_times_mean_free_path_along_worst_axis_1e-16_ohm_m2": 250}, "structure": {"cell": {"a": 10.087, "b": 25.97, "c": 8.411}, "sites": [["Sr", "16b", 0.101, 0.0701, 0], ["Sr", "16b", 0.1047, 0.3266, 0.7647], ["In", "16b", 0.1193, 0.2129, 0.962], ["In", "16b", 0.1247, 0.4648, 0.8014]], "relaxed_in": "r²SCAN", "starting_structure": "a calculated one from the Materials Project"}, "ground_state": {"method": "r²SCAN", "program": "dft", "energy_above_hull_meV_per_atom": 0, "magnetic_order": "none"}, "notes_on_the_results": {"notes": ["The plasma frequency is 1.13 eV along a, 0.86 along b and 0.68 along c, with a root mean square of 0.91.", "The resistivity times λ is 107 × 10⁻¹⁶ Ω m² along a, 189 along b and 250 along c, with a harmonic mean of 161.", "In this method it has few carriers, whose number rests on a slight overlap of the bands, so these figures are only rough.", "The remaining notes are on the crystal's structure and ground state.", "The ground state's bands, in r²SCAN, touch or overlap only slightly, and that functional can close a real gap."]}, "run_times": {"this_property": ["r²SCAN single point with band energies, 9 runs (16 atoms, 96 k-points): from 19 s (bands at 30 k-points) to 4.2 min (bands at 1,268 k-points) on 16 vCPUs (AMD EPYC), summing to 13 min.", "BoltzTraP2, band interpolation and Boltzmann transport, 5 runs (16 atoms): from 2 s (5 bands, 30 irreducible k-points) to 10 s (7 bands, 1,268 irreducible k-points) on 4 vCPUs (AMD EPYC), summing to 21 s.", "Together these used 3.4 vCPU-hours."]}}